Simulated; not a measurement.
{"formula": "Cs2LiInP2", "space_group": "Ibam", "property": "refractive index and optical absorption", "method": {"name": "r²SCAN+rVV10 by independent particles, moved to HSE06's gap, without excitons, local fields, phonons or spin–orbit coupling", "program": "dft", "known_error": "In our tests on 54 crystals with direct gaps over 1.2 eV, it missed the refractive index measured below the gap by 3% on average, while Abbe numbers were about a quarter too high, and absorption near the edge was often only half the measured."}, "notes": ["The onsets share the error of HSE06's gap. In our tests on 150 semiconductors to which it gave 1 to 4 eV, HSE06 missed the measured gap by 0.3 eV on average, and was up to about 1 eV too narrow in ionic ones.", "The remaining notes are on the crystal's structure and ground state.", "The gap in r²SCAN+rVV10 is typically 20 to 30% too narrow, by our tests."], "caution": "Some of these results are doubtful; see the notes after them.", "values": {"refractive_index_at_long_wavelengths": 2.58, "electronic_permittivity": 6.67, "refractive_index_at_589_nm": 2.93, "refractive_index_at_589_nm_by_polarisation": {"along a": 2.93, "along b": 2.78, "along c": 3.08}, "birefringence_at_long_wavelengths": 0.153, "birefringence_at_589_nm": 0.301, "abbe_number": null, "onset_of_direct_absorption_at_1_per_μm_eV": 2.2, "onset_above_band_gap_eV": 0.3, "onset_of_direct_absorption_at_10_per_μm_eV": 2.88, "direct_absorption_at_589_nm_per_μm": 0.55, "efficiency_of_an_ideal_solar_cell_0.5_μm_thick_by_direct_absorption_percent": 16.0}, "structure": {"cell": {"a": 6.434, "b": 16.473, "c": 6.501}, "sites": [["Cs", "8j", 0.2307, 0.1764, 0], ["Li", "4a", 0, 0, 0.25], ["In", "4b", 0.5, 0, 0.25], ["P", "8j", 0.2355, 0.4152, 0]], "relaxed_in": "r²SCAN+rVV10", "starting_structure": "a calculated one, made by putting other elements into a structure from the Materials Project or the Crystallography Open Database and relaxing it with the learned potential PET-OMat"}, "ground_state": {"method": "r²SCAN+rVV10", "program": "dft", "energy_above_hull_meV_per_atom": 0, "magnetic_order": "none"}, "notes_on_the_results": {"notes": ["Every transition is moved up by 0.44 eV, which makes the least direct gap 1.97 eV, as in HSE06. The band gap in HSE06 is 1.90 eV, and without phonons nothing is absorbed between the two.", "The transition across r²SCAN+rVV10's least direct gap, at Γ, is forbidden or nearly so: its Kane energy 2|p|²/m is under 0.01 eV. The first transition at that point whose mean Kane energy is 1 eV or more lies 0.46 eV higher.", "Some polarisation reaches 1 per μm at 2.07 eV, and at 2.75 eV all of them do, a spread of 0.68 eV. By axis, it is first reached at 2.21 eV along a, 2.75 eV along b and 2.07 eV along c. In between, the strongest absorption falls back to 1.8 per μm, at 2.37 eV.", "Up to 9 eV, the mean ε₂, smoothed by 0.1 eV, has a peak of 12 at 4.9 eV.", "Light of 589 nm lies above the direct gap, so the index there is the real part of a complex one, which we haven't tested and which can change fast with the wavelength. The mean index rises by 0.3846 from 656 to 486 nm, for an Abbe number of 5.0, which doesn't count, since the crystal absorbs at or near those wavelengths.", "Sunlight (AM1.5G) offers 16.9 mA/cm² above the band gap of 1.90 eV, of which a film 500 nm thick on a mirror, with no reflection at its front, absorbs 10.9 by direct transitions. With only the radiative loss of a perfect absorber with that gap, a film's efficiency would be 16.0%.", "The remaining notes are on the crystal's structure and ground state.", "The crystal's strongest bonds, judged by their lengths, formed layers before its relaxation, and now form a three-dimensional network."]}, "run_times": {"this_property": ["HSE06 single point with band energies (12 atoms, 48 k-points, bands at 3 k-points): 21 s on 16 vCPUs (Intel Xeon).", "r²SCAN+rVV10 single point with independent-particle optics (12 atoms, 72 k-points, 36-point k-mesh for the optics, 106 bands, k·p interpolation between the k-points): 53 s on 4 vCPUs (AMD EPYC).", "r²SCAN+rVV10 single point with independent-particle optics (12 atoms, 72 k-points, 1 k-point for the optics, 23 empty bands): 31 s on 4 vCPUs (AMD EPYC).", "Together these used 11 vCPU-minutes."]}}